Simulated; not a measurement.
{"step": "cyclo[CH(SiCl)CHCHCHCH]* → cyclo[CH(Si)CHCHCHCH]* + Cl*", "face": "NbSi₂(10-12)", "about": "Part of a network of reactions for the thermal atomic layer deposition of NbSi2 on itself. The slab was cut from the crystal at rev-vdW-DF2's lattice (a = 4.810, c = 6.607 Å), and is 7.6 Å thick, with its lowest 52% of atoms held and Si outermost. In rev-vdW-DF2 it had the lowest surface energy, by only 1 to 3%, of 24 endings of 6 low-index faces that aren't polar, each in its smallest cell, at chemical potentials midway between those of the film's equilibria with its two neighbouring solids. In rev-vdW-DF2's tests of this slab with Cl, CO and an adatom, a finer k-mesh than the energies' moved an energy of adsorption by up to 0.006 eV (0.5%), a wider cell (where the site was the same) by 0.01 eV (1.0%), and more held layers by 0.03 eV (2.5%), where the percentages are of those energies' mean size.", "method": "Plane-wave PAW DFT in our DFT code. rev-vdW-DF2 made the structures and vibrations, from starts that learned potentials proposed, and r²SCAN+rVV10, optB88-vdW and RPBE are single points on those structures. optB88-vdW is close kin to rev-vdW-DF2, so their agreement shows little, and RPBE has no dispersion, so it binds large fragments too weakly. A star marks what is adsorbed. Each fragment is alone in its cell on a clean face, where a film that grows is crowded and rough. Energies are electronic, with no zero-point energy unless they say so. The slab is Nb27Si60, with its lowest 45 atoms held, in a cell of 1.53 nm² by 25 Å, with a dipole correction. Its k-mesh is 2×2 shifted for structures and 3×3 shifted for energies, which are extrapolated from a Gaussian smearing of 0.2 eV. Each energy had a search for lower electronic states. rev-vdW-DF2's also tested for a magnet, and the other methods have spin only where it found one. Wavenumbers are with the slab held still, so by the reduced mass the stretch of a bond to one of its atoms is too low, by up to about half where that atom is much the lighter. Reactants and products are each at their lowest found, and apart, from runs that aren't among those timed here. Atoms count as bonded within 1.22 times the sum of their covalent radii plus 0.1 Å, and hollows of different stacking aren't told apart.", "search": "The learned potential PET-MAD began 18 scans and 40 guesses with the bonds half made, and refined the lowest, which it also tried at 24 other places. Another learned potential climbed from 32 copies of the lowest tops. DFT tried 3 of the lowest paths, and a lower one may exist. Moves between sites and conformers are taken to be faster than the step. One calculator jumped between all these structures, which is the likely cause of any warning on its trajectory's energy.", "known_errors": ["Against 15 barriers of small molecules on Ru, Rh, Ir and NiAl, derived from measurements (three are those of functionals that match molecular beams, one of them RPBE), the mean absolute error was 0.41 eV (46% of the mean size) in rev-vdW-DF2, 0.50 (55%) in r²SCAN+rVV10, 0.35 (39%) in optB88-vdW and 0.16 (18%) in RPBE. On average rev-vdW-DF2 put the 7 from the gas 0.56 eV (77%) too low, the 5 splittings on the surface 0.29 eV (31%) too low and the 3 recombinations 0.28 eV (22%) too high. In rev-vdW-DF2, 29 differences between them of over 0.2 eV (0.87 on average) were 58% off, and 86% had the right sign. So rev-vdW-DF2 missed our pass mark (0.2 eV and 25%, with differences under 50% off and 85% right in sign). RPBE met it. Trends between faces are barely tested. No measured case had a halogen, a precursor or a large ligand, or was on Mo or a silicide.", "A random 162 steps were searched again on PET-MAD alone, about three times as hard and from another seed. In rev-vdW-DF2 its top was over 0.1 eV lower (about 14% of a typical barrier) in 24, and that much higher in 11. Only 10 of the lower ones were converged saddles that lead to the products, and those were at most 0.5 eV lower.", "As a test of the program alone, VASP made r²SCAN+rVV10 single points on the same structures for 1099 steps of smaller fragments without spin. Its barriers differed from our DFT code's by a mean 0.004 eV (0.6% of their mean size), and by at most 0.03."], "outcome": "The top is a saddle that was converged on DFT's forces, with a negative curvature along its mode. DFT relaxations from its two sides gave the structures before and after it. Those could stop at 0.05 eV/Å, so either may be a shelf and no true minimum.", "top_above_the_reactants_eV": {"rev-vdW-DF2": 0.41, "r²SCAN+rVV10": 0.32, "optB88-vdW": 0.5, "RPBE": 0.36, "range": "0.18 eV, 45% of their mean size (0.18 eV without RPBE)"}, "reaction_energy_eV": {"rev-vdW-DF2": -0.65, "r²SCAN+rVV10": -0.72, "optB88-vdW": -0.6, "RPBE": -0.66, "range": "0.12 eV, 18% of their mean size (0.12 eV without RPBE)", "signs": "agree"}, "rates": {"about": "By transition-state theory, at kT/h over the highest in free energy of the top and the two sides, with no tunnelling, diffusion or count of equivalent paths. Where two fragments meet, a constant is per site, and is to be multiplied by both coverages. The adsorbate's atoms vibrate harmonically on a rigid slab, with imaginary modes and those under 50 cm⁻¹ raised to that, which understates the entropy of what is loosely bound.", "°C": [200, 300, 400], "forward": {"rev-vdW-DF2_zero_point_change_to_the_top_eV": -0.02, "rev-vdW-DF2_prefactor_over_the_top_at_300_°C_per_s": "1.1e+12", "log10_rate_constant_per_s": {"rev-vdW-DF2": [7.9, 8.6, 9.2], "r²SCAN+rVV10": [8.9, 9.5, 9.9], "optB88-vdW": [7.0, 7.9, 8.5], "RPBE": [8.5, 9.1, 9.5], "range": [1.9, 1.6, 1.4], "range_without_RPBE": [1.9, 1.6, 1.4]}}, "backward": {"rev-vdW-DF2_zero_point_change_to_the_top_eV": -0.02, "rev-vdW-DF2_prefactor_over_the_top_at_300_°C_per_s": "3.3e+12", "log10_rate_constant_per_s": {"rev-vdW-DF2": [1.4, 3.4, 4.7], "r²SCAN+rVV10": [1.6, 3.5, 4.9], "optB88-vdW": [0.9, 3.0, 4.4], "RPBE": [1.9, 3.7, 5.0], "range": [1.0, 0.7, 0.6], "range_without_RPBE": [0.7, 0.5, 0.5]}}}, "in_rev-vdW-DF2": {"apart": {"cyclo[CH(SiCl)CHCHCHCH]*": "Si to 2 Nb and 3 Si; C to 1 Si (×2)", "Cl*": "Cl to 1 Nb and 1 Si", "cyclo[CH(Si)CHCHCHCH]*": "Si to 2 Nb and 3 Si; C to 1 Si (×2)"}, "along_the_path": {"before": {"eV_against_the_top_on_the_structures_mesh": -0.28, "parting_Cl1–Si2_Å": 2.16, "bonded": "Si to 1 Nb and 3 Si; C to 1 Si (×2); C to 1 Nb (×2)"}, "top": {"eV_against_the_top_on_the_structures_mesh": 0.0, "parting_Cl1–Si2_Å": 2.59, "bonded": "Cl to 1 Si; Si to 1 Nb and 4 Si; C to 1 Si (×2); C to 1 Nb (×2)"}, "after": {"eV_against_the_top_on_the_structures_mesh": -0.05, "parting_Cl1–Si2_Å": 3.18, "bonded": "Cl to 1 Si; Si to 1 Nb and 4 Si; C to 1 Si (×2); C to 1 Nb (×2)"}}, "at_the_top": {"bonds_to_the_slab_Å": {"Cl1–Si(s)": [2.32], "Si2–Si(s)": [2.47, 2.48, 2.52, 2.81], "Si2–Nb(s)": [2.65], "C5–Si(s)": [1.98], "C7–Nb(s)": [2.57], "C9–Nb(s)": [2.6], "C11–Si(s)": [1.95]}, "own_bonds_Å": {"Cl1–Si2": 2.59, "Si2–C3": 1.91, "C3–C5": 1.56, "C5–C7": 1.5, "C7–C9": 1.38, "C3–C11": 1.56, "C9–C11": 1.52}, "bader_charge_e": -1.72, "bader_charges_e": {"Cl1": -0.67, "Si2": 0.76, "C3": -0.62, "C5": -0.55, "C7": -0.15, "C9": -0.16, "C11": -0.57}, "work_function_eV": {"clean": 4.98, "with_it": 4.48}, "d_band_centre_of_the_bonded_atoms_when_clean_eV": 0.64, "largest_move_of_a_slab_atom_Å": 0.44, "wavenumbers_cm-1": "17i 76 147 152 191 210 218 259 281 328 386 507 575 633 705 724 741 851 865 880 931 986 1002 1012 1065 1085 1137 1206 1211 1293 1463 2934 2947 2971 3077 3109", "structure_Å": "Cl1 0.00 0.00 2.17; Si2 0.17 2.12 0.68; C3 0.64 3.42 2.00; H4 0.53 2.96 2.99; C5 -0.37 4.61 1.84; H6 -1.10 4.66 2.66; C7 0.51 5.82 1.76; H8 0.12 6.83 1.86; C9 1.85 5.50 1.75; H10 2.67 6.22 1.87; C11 2.08 4.00 1.83; H12 2.76 3.69 2.63; Si(s) -0.76 -0.12 -0.02; Si(s) 0.33 3.19 -1.53; Nb(s) -2.08 2.04 -0.73; Si(s) 2.14 1.42 -0.65; Si(s) -1.35 4.42 0.13; Nb(s) 1.11 5.73 -0.74; Si(s) 2.79 3.81 0.02"}}, "run_times": ["a search for a fragment's poses with the learned potential PET-MAD (99 atoms): 1,264 s on 16 vCPUs (Intel Xeon).", "a search for a step's saddles with the learned potential PET-MAD (99 atoms): 684 s on 16 vCPUs (AMD EPYC).", "rev-vdW-DF2 search for a saddle and its ends in our DFT code, with the learned potential PET-MAD choosing the steps, 2 runs (99 atoms): 469 to 537 s each on 16 vCPUs (AMD EPYC, Intel Xeon).", "rev-vdW-DF2 relaxation of a slab in our DFT code (87 atoms): 33 s on 16 vCPUs (AMD EPYC).", "rev-vdW-DF2 single point on a slab in our DFT code, with a search for lower electronic states, 3 runs (87 to 99 atoms): 16 to 200 s each on 16 vCPUs (AMD EPYC).", "r²SCAN+rVV10 single point on a slab in our DFT code, with a search for lower electronic states, 2 runs (87 to 99 atoms): 89 to 132 s each on 16 vCPUs (AMD EPYC).", "optB88-vdW single point on a slab in our DFT code, with a search for lower electronic states, 2 runs (87 to 99 atoms): 48 to 53 s each on 16 vCPUs (AMD EPYC).", "RPBE single point on a slab in our DFT code, with a search for lower electronic states, 2 runs (87 to 99 atoms): 24 to 46 s each on 16 vCPUs (AMD EPYC).", "searches for saddles and their ends with a learned potential, and not DFT (99 atoms): 49 s on one shared H100.", "rev-vdW-DF2 force constants of an adsorbate by finite differences in our DFT code, 2 runs (99 atoms): 1,115 to 1,177 s each on 16 vCPUs (AMD EPYC, Intel Xeon)."]}